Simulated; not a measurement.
{"material": "amorphous SiO₂/largely crystalline HfO₂ with an oxide layer of Cs, at 3.6×10¹⁴ cations/cm²", "family": "thinner and thicker dipole layers between amorphous silica and largely crystalline hafnia", "design": {"dopant": "Cs", "codopant": null, "share": 50, "cations": 4}, "added_cations_1e14_per_cm2": {"Cs": 3.63}, "method": "Learned potentials made this structure. NEP89 quenched the two films, and PET-MAD relaxed them, and then, with every mass set to 25 u, melted the middle of the stack at 5000 K, held it at 3200 K for 4.5 ps, cooled it to 1400 K in 9 ps and then to 100 K, and relaxed it. r²SCAN at 500 eV (PAW, Γ point, dipole correction) then relaxed it for up to 12 steps, towards 0.12 eV/Å. Atoms tagged 0 stayed where the potentials put them, and those tagged 2 moved as one body. The undoped stacks' and crystalline oxides' values were calculated beforehand in the DFT code, with the same PAW files. A threshold shift is the vacuum step of a blank, which is the same stack with a layer of HfO₂, less this stack's. The blank's layer has as many cations as this one. What HSE06 adds to the blank is taken from a blank with eight. No cell was tested for whether bonds still join the silica to the hafnia.", "check_against_measurements": "At this dose the method failed its check. With La, Al and Y, mean shifts from the blank were 0.165 V off, where predicting no shift gives 0.166, though the three came out in the measured order. From the stack with no layer, which wasn't the check's zero, they were 0.05 V off. The measured values were interpolated or scaled from other doses, and the other elements and quantities are unchecked at this one. No measured shift was compared for Cs.", "limits": "There is no silicon channel, gate metal or fixed charge, and the layer was put at the interface by hand. The potentials have no explicit long-range electrostatics. PET-MAD's energies favour large dipoles more than r²SCAN's do, so it probably exaggerates differences between layers. The slab's free faces can set its gap. The melt's height is fixed by an assumed volume for each oxide, which the added thickness mostly repeats.", "note": "This is one small glass. Its step scatters from glass to glass by 0.6 to 1.2 V, depending on the layer, so only the mean of many is a prediction. A state's shares are as the DFT code divides it among the atoms, and another division would give other shares.", "zero_of_the_shifts": "The blank only adds HfO₂ to HfO₂, which should shift nothing, yet its vacuum step lies 0.21 ± 0.05 V from that of the stack with no layer, for an unknown cause. So the zero of these shifts is unsure by about that much, and those from the blank were mostly more negative than the measured ones.", "threshold_shift_of_all_cells_V": {"mean": -1.535, "standard_error": 0.116, "cells": 126, "mean_from_the_stack_with_no_layer": -1.317}, "r2SCAN": {"vacuum_step_hafnia_less_silica_eV": -0.766, "slab_gap_eV": 4.075, "highest_filled_state_shares": {"O": 0.93, "Si": 0.04, "Hf": 0.0, "Cs": 0.03}, "lowest_empty_state_shares": {"O": 0.41, "Si": 0.01, "Hf": 0.42, "Cs": 0.16}, "threshold_shift_V": -0.648, "largest_force_left_eV_per_angstrom": 0.068, "dopants": {"Cs": {"effective_coordination_number": 6.55, "oxygen_bond_angstrom": 3.076, "share_of_its_oxygens_on_Si": 0.57, "share_of_its_oxygens_on_Hf": 0.52}}, "Si_O_Si_bridges": 46, "oxygens_on_one_Si": 4, "O_O_bonds": 0}, "structure_from_the_learned_potentials": {"cell_angstrom": [10.5, 10.5, 28.0], "elements": "O O O O O Si Si Si Si O Si Si O O O O O O O O Si Si O O Si Si O O O O Si O O Si Si O O Si O O Si Si Si Si O Si O O O O O O Si Si O O O Si O O O O O Si O O O O O Si O O Hf O Hf Hf Hf Hf O O O O O O O O O O O Hf O O O O O O O O O O O O O O Hf Hf Hf O O O O O Hf Hf Hf O O O O O Hf Hf Hf Hf Hf Hf O Hf O Hf Hf O O O O O Hf Hf O O Hf O O O Cs Cs Cs O Cs O", "tags": "011010011110010011100101011000111100001111111011100001110000000000111001221111211121211221222121121212211212212121211212122122221122111121222112111111", "positions_angstrom": [[1.5, 6.109, 8.603], [0.784, 2.35, 11.492], [0.725, 10.256, 11.575], [9.453, 1.032, 5.276], [9.826, 8.108, 12.273], [4.208, 8.184, 6.282], [9.647, 2.476, 6.071], [8.955, 7.002, 13.21], [0.605, 8.644, 11.411], [3.731, 9.389, 10.567], [7.219, 3.869, 9.514], [3.072, 6.487, 8.47], [7.533, 4.379, 7.973], [9.122, 5.591, 12.397], [8.498, 3.562, 5.658], [2.8, 2.696, 7.596], [2.003, 1.231, 9.743], [0.732, 4.808, 11.118], [4.624, 7.702, 12.428], [9.347, 2.106, 7.634], [7.524, 4.675, 6.386], [9.654, 5.13, 10.942], [7.769, 8.031, 7.715], [3.279, 4.01, 11.198], [6.704, 9.218, 7.745], [0.202, 7.016, 8.938], [7.277, 7.25, 13.07], [3.265, 4.152, 5.511], [8.193, 6.123, 6.002], [9.105, 8.671, 5.475], [1.714, 3.708, 11.86], [5.453, 2.776, 11.978], [9.712, 0.743, 9.7], [6.617, 1.742, 11.371], [9.963, 10.041, 5.788], [0.976, 9.902, 5.268], [5.645, 8.907, 6.56], [2.952, 1.328, 8.46], [5.741, 0.377, 11.099], [1.878, 3.718, 13.416], [5.702, 6.757, 13.3], [3.531, 7.914, 11.216], [0.596, 1.042, 10.556], [4.908, 4.213, 11.454], [9.583, 6.283, 9.817], [2.338, 2.895, 6.039], [7.749, 1.546, 12.424], [3.585, 6.803, 10.022], [5.865, 4.6, 10.146], [3.351, 7.867, 7.635], [0.69, 3.065, 5.907], [9.98, 10.101, 7.41], [4.397, 5.188, 6.149], [4.958, 10.201, 9.88], [5.907, 9.124, 9.145], [5.33, 5.283, 12.647], [5.934, 4.643, 5.946], [2.359, 10.478, 5.884], [3.961, 5.355, 7.718], [3.424, 9.337, 5.462], [2.252, 0.192, 7.516], [2.692, 1.472, 5.289], [4.458, 0.77, 8.724], [8.807, 7.499, 6.608], [10.143, 7.243, 7.471], [4.354, 6.725, 5.534], [0.559, 8.34, 9.809], [8.577, 4.071, 10.399], [6.947, 2.286, 9.815], [9.003, 0.622, 8.192], [7.481, 0.161, 7.762], [2.032, 7.976, 11.923], [3.826, 5.022, 22.303], [4.976, 3.271, 22.728], [8.014, 8.522, 18.561], [5.376, 3.277, 17.47], [0.055, 6.802, 17.324], [0.142, 10.288, 17.515], [10.225, 3.281, 22.732], [1.417, 10.283, 19.064], [3.947, 6.782, 18.602], [1.412, 3.27, 19.054], [2.533, 3.279, 22.678], [9.48, 1.524, 16.996], [5.296, 5.022, 20.914], [6.691, 4.925, 17.024], [9.464, 4.969, 17.033], [5.295, 8.524, 20.911], [10.222, 10.28, 22.726], [5.378, 10.279, 17.483], [7.78, 10.278, 22.677], [7.822, 8.528, 20.72], [5.296, 1.525, 20.909], [6.695, 1.526, 17.063], [2.531, 10.276, 22.674], [9.188, 6.78, 18.784], [9.458, 8.616, 17.071], [2.575, 1.531, 20.719], [4.212, 8.632, 16.941], [2.573, 8.529, 20.714], [1.436, 1.521, 17.097], [4.973, 10.274, 22.724], [4.97, 6.772, 22.726], [6.655, 3.272, 19.054], [5.404, 6.791, 17.04], [1.161, 10.28, 21.201], [2.816, 1.527, 18.578], [7.824, 5.026, 20.722], [10.221, 6.777, 22.728], [5.415, 6.78, 14.903], [7.779, 6.781, 22.677], [6.691, 8.634, 17.03], [6.414, 3.275, 21.202], [8.061, 1.532, 18.577], [1.164, 3.281, 21.203], [3.925, 10.274, 18.875], [6.658, 6.777, 18.9], [7.825, 1.53, 20.721], [6.656, 10.283, 19.061], [7.783, 3.278, 22.679], [2.82, 5.059, 18.526], [3.823, 8.524, 22.3], [9.074, 8.527, 22.305], [8.02, 5.04, 18.548], [6.41, 6.774, 21.202], [9.077, 5.027, 22.306], [2.529, 6.779, 22.67], [3.829, 1.524, 22.302], [1.389, 6.786, 18.981], [0.15, 3.278, 17.487], [6.412, 10.276, 21.202], [0.045, 8.529, 20.915], [4.228, 1.521, 17.003], [1.409, 5.016, 17.078], [9.517, 6.982, 14.684], [4.212, 4.936, 16.948], [9.077, 1.53, 22.306], [2.816, 8.499, 18.519], [0.047, 1.533, 20.915], [2.574, 5.024, 20.717], [1.159, 6.778, 21.199], [9.174, 10.308, 18.897], [3.927, 3.28, 18.866], [0.045, 5.028, 20.913], [8.102, 10.059, 14.404], [3.138, 1.085, 13.645], [8.037, 3.701, 14.382], [1.409, 8.554, 17.058], [2.295, 6.252, 14.455], [9.178, 3.263, 18.866]]}, "structure_after_r2SCAN": {"cell_angstrom": [10.5, 10.5, 28.0], "elements": "O O O O O Si Si Si Si O Si Si O O O O O O O O Si Si O O Si Si O O O O Si O O Si Si O O Si O O Si Si Si Si O Si O O O O O O Si Si O O O Si O O O O O Si O O O O O Si O O Hf O Hf Hf Hf Hf O O O O O O O O O O O Hf O O O O O O O O O O O O O O Hf Hf Hf O O O O O Hf Hf Hf O O O O O Hf Hf Hf Hf Hf Hf O Hf O Hf Hf O O O O O Hf Hf O O Hf O O O Cs Cs Cs O Cs O", "tags": "011010011110010011100101011000111100001111111011100001110000000000111001221111211121211221222121121212211212212121211212122122221122111121222112111111", "positions_angstrom": [[1.5, 6.109, 8.603], [0.742, 2.312, 11.482], [0.662, 10.236, 11.54], [9.453, 1.032, 5.276], [9.776, 8.078, 12.208], [4.208, 8.184, 6.282], [9.647, 2.476, 6.071], [8.87, 6.977, 13.088], [0.553, 8.636, 11.354], [3.641, 9.421, 10.432], [7.186, 3.855, 9.475], [3.072, 6.487, 8.47], [7.533, 4.379, 7.973], [9.184, 5.542, 12.398], [8.498, 3.562, 5.658], [2.8, 2.696, 7.596], [1.969, 1.232, 9.72], [0.72, 4.735, 11.04], [4.666, 7.807, 12.198], [9.347, 2.106, 7.634], [7.524, 4.675, 6.386], [9.647, 5.073, 10.914], [7.769, 8.031, 7.715], [3.239, 3.923, 10.992], [6.704, 9.218, 7.745], [0.188, 6.988, 8.929], [7.209, 7.129, 12.92], [3.265, 4.152, 5.511], [8.193, 6.123, 6.002], [9.105, 8.671, 5.475], [1.733, 3.644, 11.752], [5.451, 2.783, 11.865], [9.676, 0.736, 9.696], [6.594, 1.734, 11.256], [9.963, 10.041, 5.788], [0.976, 9.902, 5.268], [5.645, 8.907, 6.56], [2.952, 1.328, 8.46], [5.728, 0.35, 11.073], [1.979, 3.685, 13.292], [5.58, 6.766, 13.092], [3.482, 7.965, 11.106], [0.565, 1.026, 10.528], [4.836, 4.179, 11.309], [9.575, 6.24, 9.805], [2.338, 2.895, 6.039], [7.775, 1.566, 12.251], [3.578, 6.783, 10.002], [5.816, 4.583, 10.036], [3.351, 7.867, 7.635], [0.69, 3.065, 5.907], [9.98, 10.101, 7.41], [4.397, 5.188, 6.149], [4.94, 10.188, 9.85], [5.902, 9.107, 9.141], [5.171, 5.297, 12.472], [5.934, 4.643, 5.946], [2.359, 10.478, 5.884], [3.961, 5.355, 7.718], [3.424, 9.337, 5.462], [2.252, 0.192, 7.516], [2.692, 1.472, 5.289], [4.458, 0.77, 8.724], [8.807, 7.499, 6.608], [10.143, 7.243, 7.471], [4.354, 6.725, 5.534], [0.496, 8.343, 9.76], [8.506, 4.057, 10.413], [6.909, 2.265, 9.704], [9.003, 0.622, 8.192], [7.481, 0.161, 7.762], [1.997, 7.992, 11.83], [3.105, 5.219, 21.766], [4.255, 3.468, 22.191], [7.345, 8.736, 18.048], [4.652, 3.472, 16.968], [-0.663, 6.993, 16.666], [-0.582, 10.492, 16.991], [9.505, 3.478, 22.195], [0.702, 10.481, 18.528], [3.24, 6.992, 18.14], [0.706, 3.459, 18.524], [1.813, 3.476, 22.142], [8.758, 1.728, 16.471], [4.575, 5.22, 20.377], [5.994, 5.097, 16.572], [8.746, 5.099, 16.506], [4.574, 8.721, 20.374], [9.501, 10.477, 22.19], [4.655, 10.469, 16.997], [7.059, 10.475, 22.14], [7.101, 8.725, 20.183], [4.576, 1.723, 20.372], [5.97, 1.711, 16.521], [1.81, 10.473, 22.137], [8.465, 6.98, 18.156], [8.722, 8.87, 16.512], [1.854, 1.728, 20.182], [3.505, 8.813, 16.424], [1.852, 8.727, 20.178], [0.731, 1.707, 16.554], [4.252, 10.472, 22.187], [4.25, 6.97, 22.19], [5.944, 3.432, 18.53], [4.766, 6.977, 16.682], [0.44, 10.478, 20.664], [2.097, 1.722, 18.06], [7.103, 5.224, 20.185], [9.501, 6.974, 22.191], [5.135, 6.906, 14.614], [7.058, 6.978, 22.14], [5.982, 8.833, 16.578], [5.693, 3.472, 20.665], [7.336, 1.728, 18.042], [0.443, 3.478, 20.666], [3.206, 10.462, 18.367], [5.96, 6.968, 18.424], [7.105, 1.727, 20.184], [5.951, 10.506, 18.541], [7.062, 3.475, 22.142], [2.095, 5.274, 18.016], [3.102, 8.721, 21.763], [8.353, 8.724, 21.768], [7.352, 5.212, 18.036], [5.689, 6.971, 20.666], [8.356, 5.224, 21.769], [1.808, 6.976, 22.133], [3.108, 1.721, 21.766], [0.697, 6.993, 18.433], [-0.557, 3.466, 16.978], [5.691, 10.473, 20.665], [-0.676, 8.727, 20.378], [3.506, 1.708, 16.512], [0.705, 5.197, 16.546], [9.383, 7.027, 14.59], [3.52, 5.16, 16.478], [8.356, 1.727, 21.769], [2.079, 8.686, 17.986], [-0.674, 1.73, 20.379], [1.854, 5.222, 20.18], [0.438, 6.976, 20.662], [8.474, 10.517, 18.388], [3.207, 3.475, 18.351], [-0.676, 5.226, 20.376], [7.254, 9.98, 14.017], [2.234, 0.918, 13.943], [7.476, 3.675, 14.117], [0.699, 8.783, 16.498], [2.039, 6.277, 14.179], [8.482, 3.439, 18.369]]}, "run_times": ["melt and quench of 2 cells with the learned potential PET-MAD, 64 runs (150 atoms): 2,106 to 4,467 s each on 4 vCPUs (AMD EPYC, Intel Xeon).", "r²SCAN relaxation, 127 runs (150 atoms): 109 to 1,030 s each on 16 vCPUs (AMD EPYC, Intel Xeon).", "HSE06 single point, 4 runs (150 atoms): 405 to 669 s each on 16 vCPUs (AMD EPYC, Intel Xeon)."]}